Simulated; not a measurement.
{"formula": "Li2ZnSiSe4", "space_group": "I-4", "property": "relaxed structure and formation energy", "method": {"name": "r²SCAN", "program": "dft", "known_error": "On compounds other than oxides and halides in our tests, it missed measured formation enthalpies by 0.06 eV per atom and volumes by 1.6% on average. Its competing phases and elements may have used any of our builds. Put on one zero, their energies agreed within 0.13 meV per atom in nine of ten, but about one magnetic run in fifty ended in another state."}, "notes": ["A learned potential took the relaxation's first steps, and DFT finished it. No distortion of lower symmetry was looked for, except any that an order of spins or orbitals brings, so the crystal may be unstable against one.", "The hull is built from a list of measured and predicted phases of these elements, in the same method. Most of those were relaxed by a learned potential and then loosely by DFT, which in a few left the potential's cell as it was.", "A label such as Li1 counts that element's sites, in the structure's order.", "The formation energy is relative to bcc Li, hcp Zn, diamond Si and trigonal Se.", "The gap in r²SCAN is typically 20 to 30% too narrow, by our tests."], "values": {"formation_energy_eV_per_atom": -0.99, "energy_above_hull_meV_per_atom": 0, "cohesive_energy_eV_per_atom": 3.42, "band_gap_eV": 3.27, "gap_is_direct": true, "least_direct_gap_eV": 3.27, "density_g_per_cm3": 3.86, "volume_Å3_per_atom": 22.73, "magnetic_order": "none", "dimensions_of_bonding": 3, "is_polar": false, "nearest_neighbours_Å": {"Si–Se": 2.28, "Zn–Se": 2.45, "Li–Se": 2.52}, "neighbours": {"Li1": "4 Se at 2.52 Å [LiSe₄ tetrahedron, angles 107 to 115°]", "Li2": "4 Se at 2.60 Å [LiSe₄ tetrahedron, angles 104 to 121°]", "Zn": "4 Se at 2.45 Å [ZnSe₄ tetrahedron]", "Si": "4 Se at 2.28 Å [SiSe₄ tetrahedron]", "Se": "1 Si at 2.28 Å, 1 Zn at 2.45 Å and 2 Li at 2.52 and 2.60 Å"}, "shortest_distances_of_other_pairs_Å": {"Li–Li": 3.95, "Li–Zn": 3.95, "Li–Si": 3.95, "Zn–Si": 3.95}, "lowest_mixture_of_other_formulas": [{"formula": "Li4SiSe4", "space_group": "P4_2/nmc", "share_of_atoms": 0.562, "formation_energy_eV_per_atom": -1.18, "structure_is_from": "our own calculations"}, {"formula": "ZnSe", "space_group": "F-43m", "share_of_atoms": 0.25, "formation_energy_eV_per_atom": -0.851, "structure_is_from": "the Materials Project"}, {"formula": "SiSe2", "space_group": "P2_1/c", "share_of_atoms": 0.188, "formation_energy_eV_per_atom": -0.526, "structure_is_by_analogy": true}], "energy_above_that_mixture_meV_per_atom": -14}, "structure": {"cell": {"a": 5.859, "c": 10.593}, "sites": [["Li", "2a", 0, 0, 0], ["Li", "2c", 0, 0.5, 0.25], ["Zn", "2b", 0, 0, 0.5], ["Si", "2d", 0, 0.5, 0.75], ["Se", "8g", 0.2227, 0.2679, 0.6285]], "relaxed_in": "r²SCAN", "before_relaxation": {"source": "a calculated one, made by putting other elements into a structure from the Materials Project or the Crystallography Open Database and relaxing it with the learned potential PET-OMat", "space_group": "I-4", "cell": {"a": 5.883, "c": 10.798}, "sites": [["Li", "2a", 0, 0, 0], ["Li", "2c", 0, 0.5, 0.25], ["Zn", "2b", 0, 0, 0.5], ["Si", "2d", 0, 0.5, 0.75], ["Se", "8g", 0.2246, 0.2678, 0.6291]]}}, "notes_on_the_results": {"notes": ["Through its 4 Se, each Li shares corners with 4 Li (Li–Se–Li 101°), 4 Zn and 4 Si. Through its 4 Se, Zn shares corners with 8 Li and 4 Si. Through its 4 Se, Si shares corners with 8 Li and 4 Zn.", "The SiSe₂ in the mixture lies 9 meV per atom below a measured form, which is in space group Ibam (COD 2107125).", "Another structure of this formula, one built by analogy with a form of Li₂ZnSiS₄, in space group Pna2_1, lies 1 meV per atom below the crystal, which counts as a tie, and has nearly the same volume.", "No moments survive from a start with parallel spins.", "The band gap is direct, at Γ."]}, "run_times": {"relaxation_and_ground_state": ["r²SCAN single point, 2 runs (8 atoms): 6 s (4×4×4 k-mesh, spin-polarised) and 6 s (200 k-points) on 4 vCPUs (AMD EPYC).", "r²SCAN relaxation (8 atoms, 4×4×4 k-mesh, 5 steps): 4 s on 16 vCPUs (AMD EPYC).", "r²SCAN single point with band energies, 2 runs (8 atoms, 4×4×4 k-mesh): 9 s (bands at 8 k-points) and 18 s (bands at 62 k-points) on 4 vCPUs (Intel Xeon 6975P-C).", "Together these used 3.7 vCPU-minutes."]}}